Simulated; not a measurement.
{"formula": "K9Eu3Si12O32F2", "space_group": "P-1", "property": "effective masses", "method": {"name": "r²SCAN without spin–orbit coupling or phonons, as the bare bands' conductivity masses, averaged over each edge's carriers at 300 K", "program": "The DFT code and BoltzTraP2 26.3.1"}, "notes": ["A carrier's mass is the harmonic mean over directions.", "The distance to the next band is the least at one k-point, among the states within 0.1 eV of the edge.", "A density-of-states mass is that of one band with both spins which would hold as many carriers.", "Spin–orbit coupling on its heavy atoms can change the masses markedly.", "The moments are held in their order, which a real crystal may have lost at 300 K. Another order, even of nearly the same energy, can halve or double a heavy mass.", "Values are capped at 50 mₑ. A heavier mass is only rough, and the interpolation's noise can make it far too light.", "Coordinates of k are in the reciprocal axes of the conventional cell.", "The remaining notes are on the crystal's structure and ground state.", "r²SCAN puts Eu's filled 4f levels too high, which narrows the gap of a compound of divalent Eu or closes it, and its volume can be 5% too small. It also binds trivalent Eu too weakly, by about 0.6 eV for each Eu atom beyond its usual error, in our test against measurement.", "Beside the open 4f shell of trivalent Ce, Eu or Yb, the gap in r²SCAN usually opens at the 4f levels, and was 4 to 8 times too narrow in our tests on five oxides.", "r²SCAN can choose the wrong magnetic order, or give one to a crystal that really has none."], "caution": "Some of these results are doubtful; see the notes after them.", "structure": {"cell": {"a": 6.902, "b": 11.407, "c": 11.489, "alpha": 87.64, "beta": 89.81, "gamma": 80.11}, "sites": [["K", "1a", 0, 0, 0], ["K", "2i", 0.2285, 0.3855, 0.9817], ["K", "2i", 0.3265, 0.1939, 0.2217], ["K", "2i", 0.3314, 0.1515, 0.7864], ["K", "2i", 0.485, 0.6702, 0.4883], ["Eu", "1f", 0.5, 0, 0.5], ["Eu", "2i", 0.0144, 0.5138, 0.6648], ["Si", "2i", 0.0507, 0.2316, 0.5113], ["Si", "2i", 0.1559, 0.9112, 0.3026], ["Si", "2i", 0.1644, 0.8623, 0.6907], ["Si", "2i", 0.1905, 0.6962, 0.1608], ["Si", "2i", 0.2197, 0.6653, 0.8832], ["Si", "2i", 0.4825, 0.4852, 0.2589], ["O", "2i", 0.0007, 0.6502, 0.2104], ["O", "2i", 0.011, 0.7912, 0.6255], ["O", "2i", 0.0255, 0.3742, 0.5174], ["O", "2i", 0.0455, 0.9933, 0.7254], ["O", "2i", 0.0459, 0.6014, 0.8434], ["O", "2i", 0.1172, 0.8173, 0.4069], ["O", "2i", 0.1895, 0.8375, 0.1822], ["O", "2i", 0.2144, 0.6848, 0.0214], ["O", "2i", 0.2189, 0.7958, 0.8186], ["O", "2i", 0.266, 0.1624, 0.5429], ["O", "2i", 0.311, 0.422, 0.3124], ["O", "2i", 0.3413, 0.5144, 0.6512], ["O", "2i", 0.3414, 0.9705, 0.3286], ["O", "2i", 0.3579, 0.8712, 0.6195], ["O", "2i", 0.3987, 0.6259, 0.2182], ["O", "2i", 0.437, 0.5827, 0.8618], ["F", "2i", 0.2448, 0.1586, 0.0044]], "relaxed_in": "r²SCAN", "starting_structure": "a measured one from the Crystallography Open Database"}, "values": {"electron_mass_mₑ": "over 50", "electron_masses_by_direction_mₑ": {"at 3° from a": "over 50", "at 4° from the normal to the ac plane": "over 50", "normal to the ab plane": "over 50"}, "electron_density_of_states_mass_mₑ": 16, "effective_density_of_conduction_states_at_300_K_per_cm3": 1.6e+21, "conduction_bottom_at": "zone-boundary point k = (0.5, 0.5, 0.5)", "distance_to_the_next_conduction_band_of_its_spin_eV": 0.05, "distance_to_the_conduction_bottom_of_the_other_spin_eV": 0.0, "hole_mass_mₑ": "over 50", "hole_masses_by_direction_mₑ": {"along a": 32, "at 2° from the normal to the ac plane": "over 50", "normal to the ab plane": "over 50"}, "hole_density_of_states_mass_mₑ": 14, "effective_density_of_valence_states_at_300_K_per_cm3": 1.4e+21, "valence_top_at": "Γ", "distance_to_the_next_valence_band_of_its_spin_eV": 0.01, "distance_to_the_valence_top_of_the_other_spin_eV": 0.01}, "ground_state": {"method": "r²SCAN", "program": "dft", "energy_above_hull_meV_per_atom": 0, "magnetic_order": "ferrimagnetic", "kind_of_order_is_decided_in_this_method": false}, "notes_on_the_results": {"notes": ["Electrons, whose edge lies at the zone-boundary point k = (0.5, 0.5, 0.5): 91 mₑ at 3° from a, 690 at 4° from the normal to the ac plane and 32000 normal to the ab plane, with a harmonic mean of 240. Their density-of-states mass, that of one band with both spins which would hold as many carriers as all their valleys do, is 15.9 mₑ. At the edge's own wavevector, the next band of its spin lies 0.08 eV higher. Among the states within 0.1 eV of the edge, that vertical distance falls to about 0.05 eV. The other spin's edge lies at about the same level.", "Holes, whose edge lies at Γ: 31.9 mₑ along a, 360 at 2° from the normal to the ac plane and 3400 normal to the ab plane, with a harmonic mean of 87. Their density-of-states mass, that of one band with both spins which would hold as many carriers as all their valleys do, is 14.4 mₑ. At the edge's own wavevector, the next band of its spin lies 0.03 eV lower. Among the states within 0.1 eV of the edge, that vertical distance falls to about 0.01 eV. The other spin's edge lies about 0.01 eV lower.", "The gap of these bands, 0.83 eV, is well under HSE06's, 4.07, so their edges may be other states than the real ones, or have other shapes.", "The remaining notes are on the crystal's structure and ground state.", "Its Eu has a moment of about 6 μB, which marks it as trivalent, or nearly so. The real trivalent ion has no moment in its ground state, since its orbital moment, which is left out here, cancels its spin. r²SCAN also puts its one empty majority-spin 4f level at or just above the Fermi level, which closes any real gap or makes it far too narrow.", "The magnetic order is undecided, since the lowest states are too close to rank with confidence."], "on_the_method": {"known_error": "We have no test on magnets or on bands as narrow as its electrons' and holes', whose masses depend strongly on the functional, and whose real carriers often hop as small polarons."}}, "run_times": {"this_property": ["r²SCAN single point with band energies, 6 runs (58 atoms, 48 k-points, spin-polarised): from 3.2 min (bands at 31 k-points) to 8.6 min (bands at 160 k-points) on 16 vCPUs (AMD EPYC), summing to 40 min.", "BoltzTraP2, band interpolation and Boltzmann transport (58 atoms, 12 bands, 71 irreducible k-points): 4 s on 4 vCPUs (AMD EPYC).", "Together these used 11 vCPU-hours."]}}